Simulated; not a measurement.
{"formula": "Y3Fe5O12", "space_group": "Ia-3d", "property": "the elastic constants, and the bulk, shear and Young's moduli", "method": {"name": "small strains, starting from the crystal as relaxed in LAK", "program": "VASP 6.6.1", "run_in": "LAK", "as_run": ["VASP strained the relaxed crystal, in LAK."], "in_general": "The cell is strained slightly along each independent direction, its atoms are relaxed, and the elastic constants are read from the stresses, in the ground state's own method and magnetic order. The moduli are Hill's means for a dense polycrystal at 0 K. They say how a perfect crystal gives at first, and nothing of when it yields or breaks. Our DFT code, VASP or ABINIT gives the forces and stresses, and our own scripts fit the constants to them. Outside our DFT code they also relax the atoms, and they correct VASP's stress for its cutoff."}, "notes": ["VASP strained the relaxed crystal, in LAK."], "caution": "Some of these results are doubtful; see the notes after them.", "values": {"bulk_modulus_in_GPa": null, "shear_modulus_in_GPa": null, "Young's_modulus_in_GPa": null}, "structure": {"cell": {"a": 12.481}, "sites": [["Y", "24c", 0.125, 0, 0.25], ["Fe", "16a", 0, 0, 0], ["Fe", "24d", 0.375, 0, 0.25], ["O", "96h", 0.0271, 0.0561, 0.6506]], "relaxed_in": "LAK", "starting_structure": "a measured one from the Crystallography Open Database"}, "notes_on_the_results": {"notes": ["Stiffness: no reliable result. A strained cell lies 0.5 meV per atom lower than it would if its stress were linear in the strain, so the stresses give no reliable elastic constants. That can happen where a strain lets an open shell's orbitals or spins settle into another state, or where the crystal is near an instability.", "A linear fit to the stresses all the same gives, in GPa, C₁₁ = 263, C₁₂ = 107, C₄₄ = 79.4 (atoms relaxed under strains of about 1%). Hill's mean of those gives a bulk modulus of 159 GPa and a shear modulus of 79.0 GPa. These numbers may be far off, and don't count as results."]}, "run_times": {"this_calculation": ["The learned potential PET-OMat, finite-difference Hessian to precondition DFT's relaxation, 3 runs (80 atoms): 10 to 17 s each on 4 vCPUs (Intel Xeon), summing to 44 s.", "VASP, LAK relaxation in a fixed cell for the elastic constants, 3 runs (80 atoms, 3×3×3 k-mesh, spin-polarised): from 2.0 h (2 steps) to 5.6 h (8 steps) on 32 vCPUs (AMD EPYC), summing to 12 h.", "Together these used 393 vCPU-hours."]}}